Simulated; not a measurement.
{"formula": "Gd2Ag2SeS3", "space_group": "Cm", "property": "electric field gradients and quadrupole couplings", "method": {"name": "r²SCAN", "program": "dft", "known_error": "In our tests on 74 crystals, none a known magnet or with a U, 83 quadrupole couplings lay typically 10% from the measured ones, but small ones can be far off, and in four salts with nearly degenerate d orbitals Fe's Mössbauer splittings were mostly 1.6 to 3 times too large."}, "notes": ["The gradients are for atoms at rest. Vzz is the tensor's principal value of largest size. A coupling is the size of eQVzz/h, for the isotope's tabulated quadrupole moment Q (Stone, IAEA, INDC(NDS)-0833, 2021). A site's number counts its element's sites in the structure's order.", "Spin–orbit coupling is left out, which can move the gradients at and beside Gd. In our tests it moved some heavy elements' by next to nothing, and Bi's in Bi₂Se₃ by over half.", "The gradient at Gd1 and Gd2 is less sure than the known error says: in our tests on three metals, Gd's was 0.4 to 1.6 times the measured one.", "The gradients are those of the magnetic state, whose order, uneven filling of the orbitals or slight distortion can give a site a gradient or an asymmetry that the structure's symmetry forbids. Where it makes a site's atoms differ, the largest is given. An NQR line leaves out the hyperfine field of that order, which would split it.", "The remaining notes are on the crystal's structure and ground state.", "The gap in r²SCAN is typically 20 to 30% too narrow, by our tests.", "r²SCAN can choose the wrong magnetic order, or give one to a crystal that really has none."], "values": {"sites": {"Ag": {"Vzz_1e21_V_per_m2": 6.4, "asymmetry": 0.08}, "Gd1": {"Vzz_1e21_V_per_m2": -3.72, "asymmetry": 0.45, "isotope": "155Gd", "quadrupole_coupling_size_MHz": 114, "highest_NQR_line_MHz": 59.1}, "Gd2": {"Vzz_1e21_V_per_m2": 1.57, "asymmetry": 0.29, "isotope": "155Gd", "quadrupole_coupling_size_MHz": 48.2, "highest_NQR_line_MHz": 24.4}, "Se": {"Vzz_1e21_V_per_m2": 8.92, "asymmetry": 0.69}, "S1": {"Vzz_1e21_V_per_m2": 4.5, "asymmetry": 0.5, "Vzz_axis": "along b", "isotope": "33S", "quadrupole_coupling_size_MHz": 7.55, "highest_NQR_line_MHz": 3.93}, "S2": {"Vzz_1e21_V_per_m2": 5.13, "asymmetry": 0.39, "Vzz_axis": "along a", "isotope": "33S", "quadrupole_coupling_size_MHz": 8.61, "highest_NQR_line_MHz": 4.41}}}, "structure": {"cell": {"a": 9.518, "b": 9.276, "c": 4.189, "beta": 90.95}, "sites": [["Ag", "4b", 0, 0.2504, 0], ["Gd", "2a", 0.2549, 0, 0.2551], ["Gd", "2a", 0.7401, 0, 0.7887], ["Se", "2a", 0.9508, 0, 0.2967], ["S", "2a", 0.5471, 0, 0.2756], ["S", "4b", 0.2483, 0.1999, 0.7597]], "relaxed_in": "r²SCAN", "starting_structure": "a calculated one from the Open Quantum Materials Database"}, "ground_state": {"method": "r²SCAN", "program": "dft", "energy_above_hull_meV_per_atom": 24, "magnetic_order": "antiferromagnetic"}, "notes_on_the_results": {"notes": ["By Löwdin's projections, S1's p orbital along the axis of Vzz holds 1.61 electrons, and the two across it 1.62 each on average; S2's p orbital along the axis of Vzz holds 1.60 electrons, and the two across it 1.63 each on average. These counts move charge from anions to cations, so they compare only between sites with like neighbours, and to about 0.03 electron. In our tests an imbalance of under 0.2 electron followed the gradient poorly."]}, "run_times": {"this_property": ["r²SCAN single point with electric field gradients (16 atoms, 96 k-points, spin-polarised): 1.8 min on 16 vCPUs (Intel Xeon).", "r²SCAN single point (16 atoms, 96 k-points, spin-polarised): 2.5 min on 16 vCPUs (Intel Xeon).", "Together these used 68 vCPU-minutes."]}}